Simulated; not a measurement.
{"formula": "Sr4As2Se", "space_group": "Fd-3m", "property": "orbital make-up of the electronic states", "method": {"name": "r²SCAN+rVV10, with Löwdin's projections of the states", "program": "our DFT code", "known_error": "In our tests on 61 crystals, our DFT code and VASP agreed within 0.05 eV on a centre and 1 point on a share nine times in ten, but another choice of orbitals often changes a share by 10 to 60% of itself, and typically moves a centre by 0.1 eV, or by 0.3 for an early metal's d and 0.7 for a metal's p."}, "notes": ["Our DFT code projects the states on free atoms' orbitals, made orthogonal by Löwdin's method, and our own script averages over energy, so counts and shares are approximate.", "A shell's centre is the mean energy of the middle 80% of its filled states, over all its element's atoms, and its marks are the means around their 10% and 90% points. Its count includes its share of the bonds, so a formally empty shell has one too.", "Energies are from the valence-band top, and states are counted down to −17 eV. A shell may have gaps between its marks, so its centre is a mean and needn't be a level. Weight in a distant band can pull a mark far out, and the centre too.", "The shares of the highest filled and the lowest empty state are means over any states that are degenerate with them. Those within 0.3 eV can differ, since a flatter band nearby can outweigh that state.", "The empty d shell of Sr is projected on for the shares, and not for the counts.", "The d shell of Sr is wide enough to take in part of the neighbours' states, so its weight in the filled states can be too high.", "These states are calculated without spin–orbit coupling, which would split Se 4p.", "The remaining notes are on the crystal's structure and ground state.", "The gap in r²SCAN+rVV10 is typically 20 to 30% too narrow, by our tests."], "caution": "Some of these results are doubtful; see the notes after them.", "values": {"filled_shells": {"As 4s": {"electrons_per_atom": 1.8, "centre_eV": -8.66, "lower_mark_eV": -8.8, "upper_mark_eV": -8.6}, "As 4p": {"electrons_per_atom": 5.0, "centre_eV": -0.55, "lower_mark_eV": -1.3, "upper_mark_eV": -0.1}, "Se 4p": {"electrons_per_atom": 5.4, "centre_eV": -1.82, "lower_mark_eV": -2.1, "upper_mark_eV": -1.1}}, "shares_within_0.3_eV_of_the_valence_band_top_percent": {"As 4p": 72, "Sr 4d": 24, "Se 4p": 1, "the rest": 2}, "shares_within_0.3_eV_of_the_conduction_band_bottom_percent": {"Sr 4d": 31, "As 4s": 13, "As 4p": 3, "Se 4p": 1, "the rest": 52}, "shares_of_the_highest_filled_state_percent": {"As 4p": 71, "Sr 4d": 24, "Se 4p": 3, "the rest": 2}, "shares_of_the_lowest_empty_state_percent": {"Sr 4d": 22, "As 4s": 17, "the rest": 61}}, "structure": {"origin_choice": 2, "cell": {"a": 12.915}, "sites": [["Sr", "32e", 0.2375, 0.2375, 0.2375], ["As", "16c", 0, 0, 0], ["Se", "8b", 0.375, 0.375, 0.375]], "relaxed_in": "r²SCAN+rVV10", "starting_structure": "a calculated one from the Alexandria database"}, "ground_state": {"method": "r²SCAN+rVV10", "program": "our DFT code", "energy_above_hull_meV_per_atom": 127, "magnetic_order": "none"}, "notes_on_the_results": {"notes": ["The rest of the states lies in shells that aren't named, such as most elements' outer s, or in no orbital, as between the atoms. At the conduction-band bottom it is so large that the named shells are a poor description. Most metals' empty p shells aren't projected on, so their neighbours' counts and shares take in part of that weight."]}, "run_times": {"this_property": ["Our DFT code, r²SCAN+rVV10 single point with density of states, 2 runs (14 atoms, 4×4×4 k-mesh, 8×8×8 k-mesh for the density of states): 21 to 25 s each on 16 vCPUs (AMD EPYC).", "Of these, the runs added for the analysis of the shells (methods run: r²SCAN+rVV10) used 5.6 vCPU-minutes.", "Of these, the runs added for the analysis of the band edges (methods run: r²SCAN+rVV10) used 6.7 vCPU-minutes.", "A calculation may also rest on runs that weren't added for it."]}}